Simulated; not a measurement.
{"formula": "K2Na2CeO4", "space_group": "C2/m", "property": "phonon spectrum", "method": {"name": "harmonic phonons by finite displacements in r²SCAN", "program": "The DFT code for the forces and phonopy 4.13 for the interpolation, with our own scripts for the force constants and sums", "known_error": "In our tests of r²SCAN on insulators without moments, the highest optical frequency at Γ, without any longitudinal shift, was typically 1.3% from the measured one (91 crystals) and the entropy at 298 K 1.2% (62), with nine in ten within about 6 and 4%, but one soft polar mode was 30% too low."}, "notes": ["The force constants are from frozen waves at 6 distinct wavevectors, on a superlattice that is at least 7 Å across.", "The LO–TO splitting is from Born charges and ε∞ found by perturbation theory with r²SCAN.", "The optical frequencies at Γ are without the shift of the longitudinal modes.", "On a superlattice under 10 Å across the displacements may be off by 5% or more, since it has few of the long waves on which they rest.", "The sums over the modes are given whether or not the crystal survives to each temperature, and leave out anharmonicity and thermal expansion.", "An instability between the calculated wavevectors could be missed, as could a weak one to a uniform strain.", "The Debye temperature is that of a Debye spectrum with the same mean frequency, and can lie far from the usual one, which rests on the sound waves.", "The dispersion's lines are in the reciprocal axes of the conventional cell, and run from Γ up to the wave that doubles the primitive cell. A point with * is interpolated, which is least sure for the lowest branches, and can make a real mode imaginary. At ζ = 0 the longitudinal modes have their shift for that direction. On a superlattice under 10 Å across, a low mode with * can be off by half or more, as one was in our test of HfVGe.", "Wavevectors q are in the reciprocal axes of the conventional cell.", "The remaining notes are on the crystal's structure and ground state.", "The gap in r²SCAN is typically 20 to 30% too narrow, by our tests."], "structure": {"cell": {"a": 12.542, "b": 3.656, "c": 8.759, "beta": 127.1}, "sites": [["K", "4i", 0.1822, 0, 0.7928], ["Na", "4i", 0.3536, 0, 0.6153], ["Ce", "2a", 0, 0, 0], ["O", "4i", 0.198, 0, 0.2833], ["O", "4i", 0.4375, 0, 0.0997]], "relaxed_in": "r²SCAN", "starting_structure": "a calculated one from the Alexandria database"}, "values": {"has_imaginary_modes": false, "highest_frequency_cm-1": 536, "optical_frequencies_at_gamma_cm-1": [109, 110, 113, 130, 146, 157, 159, 189, 192, 196, 211, 222, 240, 255, 296, 320, 325, 328, 333, 334, 352, 372, 404, 516], "highest_longitudinal_frequency_at_gamma_cm-1": 534, "frequencies_at_zone_boundary_cm-1": {"q = (0, 0, 1/2)": [36, 52, 87, 88, 103, 108, 127, 146, 154, 171, 179, 190, 204, 218, 222, 231, 272, 279, 300, 323, 330, 333, 346, 361, 405, 512, 531], "q = (1, 0, 1/2)": [37, 47, 92, 93, 98, 106, 116, 153, 157, 166, 184, 191, 196, 211, 221, 239, 250, 302, 309, 328, 334, 340, 356, 366, 409, 459, 516], "q = (1, 0, 0)": [70, 73, 90, 93, 101, 117, 137, 146, 149, 168, 169, 181, 190, 218, 221, 235, 266, 269, 279, 330, 333, 349, 350, 409, 414, 481, 526], "q = (1/2, 1/2, 0)": [89, 105, 109, 129, 136, 140, 157, 158, 168, 178, 190, 214, 218, 247, 252, 275, 278, 296, 299, 307, 325, 329, 344, 353, 396, 403, 513], "q = (1/2, 1/2, 1/2)": [92, 107, 108, 127, 136, 144, 157, 164, 169, 170, 188, 206, 222, 246, 252, 277, 283, 299, 300, 310, 319, 337, 345, 352, 394, 397, 513]}, "dispersion_cm-1": {"(ζ, 0, 0)": {"ζ = 0": [0, 0, 0, 109, 110, 113, 130, 146, 157, 159, 189, 196, 208, 211, 222, 240, 255, 296, 320, 328, 333, 334, 336, 353, 404, 516, 521], "ζ = 1/2*": [45, 50, 66, 102, 103, 114, 136, 138, 155, 164, 184, 192, 193, 215, 222, 241, 260, 282, 297, 329, 334, 336, 357, 375, 405, 496, 532], "ζ = 1": [70, 73, 90, 93, 101, 117, 137, 146, 149, 168, 169, 181, 190, 218, 221, 235, 266, 269, 279, 330, 333, 349, 350, 409, 414, 481, 526]}, "(0, ζ, 0)": {"ζ = 0": [0, 0, 0, 109, 110, 113, 130, 146, 157, 166, 189, 192, 196, 222, 240, 255, 296, 311, 320, 325, 333, 334, 352, 372, 404, 485, 516], "ζ = 1/2*": [88, 103, 111, 123, 141, 150, 151, 151, 170, 172, 189, 207, 232, 233, 259, 270, 289, 295, 299, 309, 318, 327, 346, 367, 385, 405, 514], "ζ = 1": [70, 73, 90, 93, 101, 117, 137, 146, 149, 168, 169, 181, 190, 218, 221, 235, 266, 269, 279, 330, 333, 349, 350, 409, 414, 481, 526]}, "(0, 0, ζ)": {"ζ = 0": [0, 0, 0, 109, 110, 116, 130, 146, 157, 159, 189, 192, 196, 211, 222, 240, 255, 296, 325, 328, 333, 334, 337, 352, 404, 516, 524], "ζ = 1/4*": [22, 35, 62, 106, 107, 109, 122, 145, 157, 167, 184, 193, 198, 215, 222, 241, 256, 291, 313, 325, 329, 334, 345, 356, 405, 513, 528], "ζ = 1/2": [36, 52, 87, 88, 103, 108, 127, 146, 154, 171, 179, 190, 204, 218, 222, 231, 272, 279, 300, 323, 330, 333, 346, 361, 405, 512, 531]}}, "density_of_states": {"bin_width_cm-1": 40, "percent_of_modes": [1, 4, 12, 14, 13, 9, 10, 11, 13, 6, 3, 1, 3, 2]}, "mean_frequency_cm-1": 240, "mean_frequency_by_element_cm-1": {"K": 139, "Na": 228, "Ce": 157, "O": 319}, "debye_temperature_of_the_mean_frequency_K": 461, "widest_gap_cm-1": 0, "zero_point_energy_meV_per_atom": 44.7, "vibrational_free_energy_meV_per_atom": {"50 K": 44, "100 K": 42, "200 K": 29, "298 K": 7, "600 K": -103, "1000 K": -307}, "vibrational_entropy_J_per_K_mol_atoms": {"50 K": 1.8, "100 K": 7.1, "200 K": 17.8, "298 K": 26.1, "600 K": 42.4, "1000 K": 54.8}, "isochoric_heat_capacity_J_per_K_mol_atoms": {"50 K": 4.2, "100 K": 11.4, "200 K": 19.2, "298 K": 21.9, "600 K": 24.1, "1000 K": 24.6}, "isochoric_specific_heat_at_298_K_J_per_g_K": 0.602, "mean_on_site_force_constant_N_per_m": {"K": 49, "Na": 79, "Ce": 279, "O": 105}, "rms_displacement_along_one_axis_at_298_K_Å": {"K": 0.12, "Na": 0.108, "Ce": 0.078, "O": 0.101}, "rms_displacement_along_one_axis_at_0_K_Å": {"K": 0.059, "Na": 0.062, "Ce": 0.033, "O": 0.063}, "rms_displacement_by_axis_at_298_K_Å": {"K": {"a": 0.109, "b": 0.119, "c": 0.126}, "Na": {"a": 0.127, "b": 0.102, "c": 0.111}, "Ce": {"a": 0.09, "b": 0.067, "c": 0.086}, "O": {"a": 0.109, "b": 0.098, "c": 0.104}}}, "ground_state": {"method": "r²SCAN", "program": "dft", "energy_above_hull_meV_per_atom": 8, "magnetic_order": "none"}, "notes_on_the_results": {"notes": ["The zone's boundary is listed only where a wave doubles the cell. The softest mode there has 52% of its kinetic energy on Ce, 24% on K and 19% on O, and moves the atoms mostly along a.", "The spectrum has no gap wider than 6 cm⁻¹."]}, "run_times": {"this_property": ["r²SCAN single point, 23 runs (9 atoms, 128 k-points): 30 to 40 s each on 4 vCPUs (Intel Xeon), summing to 13 min.", "r²SCAN single point, 63 runs (18 atoms, 64 k-points): 7 to 30 s each on 16 vCPUs, summing to 14 min.", "r²SCAN DFPT permittivity and Born charges with their ground state (9 atoms, 108 k-points, 160-point k-mesh for the field's response in a reduced basis, 384-point k-mesh for the sum of the electric susceptibility): 71 s on 16 vCPUs (AMD EPYC).", "phonopy, phonon spectrum and thermal properties from given force constants (9 atoms): 3 s on 4 vCPUs (Intel Xeon).", "phonopy, phonon density of states from given force constants (9 atoms): 2 s on 4 vCPUs (Intel Xeon).", "phonopy, phonon dispersion from given force constants (9 atoms): 1 s on 4 vCPUs (Intel Xeon).", "Together these used 5.0 vCPU-hours."]}}